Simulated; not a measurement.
{"formula": "LiCdPdF6", "space_group": "P4_2nm", "property": "relaxed structure and formation energy", "method": {"name": "r²SCAN", "program": "dft", "known_error": "On oxides and halides in our tests, it missed measured formation enthalpies by 0.07 eV per atom and volumes by 1% on average. Its competing phases and elements may have used any of our builds. Put on one zero, their energies agreed within 0.13 meV per atom in nine of ten, but about one magnetic run in fifty ended in another state."}, "notes": ["A learned potential took the relaxation's first steps, and DFT finished it. No distortion of lower symmetry was looked for, except any that an order of spins or orbitals brings, so the crystal may be unstable against one.", "The hull is built from a list of measured and predicted phases of these elements, in the same method. Most of those were relaxed by a learned potential and then loosely by DFT, which in a few left the potential's cell as it was.", "In our tests the cohesive energies of 22 transition metals missed by 0.4 eV per atom on average, and a compound carries its elements' errors in proportion.", "A label such as F1 counts that element's sites, in the structure's order.", "The formation energy is relative to bcc Li, hcp Cd, fcc Pd (ferromagnetic in r²SCAN, unlike the real metal; the moments lower that metal by about 10 meV per Pd atom) and F₂ molecules.", "Our list of phases has no other structure of this formula, so none was compared.", "r²SCAN can choose the wrong magnetic order, or give one to a crystal that really has none."], "caution": "Some of these results are doubtful; see the notes after them.", "structure": {"cell": {"a": 4.794, "c": 10.004}, "sites": [["Li", "2a", 0, 0, 0], ["Cd", "2a", 0, 0, 0.3454], ["Pd", "2a", 0, 0, 0.6745], ["F", "4c", 0.1833, 0.1833, 0.8422], ["F", "4c", 0.2058, 0.2058, 0.5198], ["F", "4c", 0.2146, 0.2146, 0.1706]], "relaxed_in": "r²SCAN", "before_relaxation": {"source": "a calculated one from the Alexandria database", "space_group": "P4_2nm", "cell": {"a": 4.885, "c": 10.187}, "sites": [["Li", "2a", 0, 0, 0], ["Cd", "2a", 0, 0, 0.3449], ["Pd", "2a", 0, 0, 0.6743], ["F", "4c", 0.1835, 0.1835, 0.8414], ["F", "4c", 0.2044, 0.2044, 0.5193], ["F", "4c", 0.2151, 0.2151, 0.1704]]}}, "values": {"formation_energy_eV_per_atom": -2.163, "energy_above_hull_meV_per_atom": 52, "cohesive_energy_eV_per_atom": 3.5, "band_gap_eV": 0.73, "gap_is_direct": false, "least_direct_gap_eV": 0.77, "density_g_per_cm3": 4.91, "volume_Å3_per_atom": 12.77, "magnetic_order": "ferromagnetic", "kind_of_order_is_decided_in_this_method": false, "net_moment_μB_per_formula_unit": 1.0, "dimensions_of_bonding": 3, "is_polar": true, "nearest_neighbours_Å": {"Pd–F": 1.94, "Li–F": 2.0, "Cd–F": 2.15}, "neighbours": {"Li": "6 F (2 at 2.00, 2 at 2.01 and 2 at 2.24 Å) [LiF₆ octahedron, uneven bonds, angles 76 to 101°]", "Cd": "6 F (2 at 2.15, 2 at 2.23 and 2 at 2.27 Å) [CdF₆ octahedron, angles 77 to 102°]", "Pd": "6 F (2 at 1.94, 2 at 2.08 and 2 at 2.09 Å) [PdF₆ octahedron, angles 73 to 101°]", "F1": "1 Li at 2.01 Å, 1 Pd at 2.09 Å and 1 Cd at 2.15 Å", "F2": "1 Li at 2.00 Å, 1 Pd at 2.08 Å and 1 Cd at 2.23 Å", "F3": "1 Pd at 1.94 Å, 1 Li at 2.24 Å and 1 Cd at 2.27 Å"}, "shortest_distances_of_other_pairs_Å": {"Li–Pd": 3.26, "Cd–Pd": 3.29, "Li–Cd": 3.46}, "lowest_mixture_of_other_formulas": [{"formula": "Li2PdF6", "space_group": "P4_2/mnm", "share_of_atoms": 0.5, "formation_energy_eV_per_atom": -2.296, "structure_is_from": "the Materials Project"}, {"formula": "CdF2", "space_group": "Fm-3m", "share_of_atoms": 0.333, "formation_energy_eV_per_atom": -2.495, "structure_is_from": "the Materials Project"}, {"formula": "PdF2", "space_group": "Pa-3", "share_of_atoms": 0.167, "formation_energy_eV_per_atom": -1.412, "structure_is_from": "the Materials Project"}], "energy_above_that_mixture_meV_per_atom": 52}, "notes_on_the_results": {"notes": ["The lowest orders that were compared lie within 1 meV per magnetic atom of each other, so in this method the crystal would order only below about 10 K, if at all, unless other pairs of spins couple more strongly.", "Through its 6 F, Li shares edges with 1 Cd and 1 Pd, and corners with 4 Cd and 4 Pd. Through its 6 F, Cd shares edges with 1 Li and 1 Pd, and corners with 4 Li and 4 Pd. Through its 6 F, Pd shares edges with 1 Li and 1 Cd, and corners with 4 Li and 4 Cd.", "The PdF₂ in the mixture lies 2 meV per atom below its usual form, which is in space group P4_2/mnm (COD 2310524).", "The magnetic order is undecided, since the lowest states are too close to rank with confidence.", "The band gap is indirect, from X to A. Both edges of the gap belong to the majority spin. The least direct gap within one spin lies at A.", "Without a U, the gap in r²SCAN of a compound with moments on an open d shell can be several times too narrow."]}, "run_times": {"relaxation_and_ground_state": ["The learned potential PET-MAD, first guess at the structure, which DFT may not use (18 atoms): 10 s on 4 vCPUs (AMD EPYC).", "r²SCAN single point, 5 runs (18 atoms): from 21 s (72 k-points, light settings) to 44 s (72 k-points, spin-polarised, light settings) on 4 vCPUs (Intel Xeon), summing to 2.8 min.", "r²SCAN single point, 10 runs (spin-polarised): from 11 s (36 atoms, 36 k-points, light settings) to 36 s (36 atoms, 100 k-points) on 16 vCPUs (Intel Xeon), summing to 3.5 min.", "r²SCAN relaxation (18 atoms, 72 k-points, spin-polarised, 7 steps): 17 s on 16 vCPUs (Intel Xeon).", "r²SCAN single point with band energies, 2 runs (18 atoms, 200 k-points, spin-polarised): 24 s (bands at 21 k-points) and 30 s (bands at 79 k-points) on 16 vCPUs (Intel Xeon).", "Together these used 87 vCPU-minutes."]}}